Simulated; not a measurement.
{"formula": "ScTaO4", "space_group": "Pnc2", "property": "elastic stiffness", "method": {"name": "r²SCAN, from the stresses under strains of about 1% with the atoms relaxed, at 0 K", "program": "dft", "known_error": "In our tests of r²SCAN on semiconductors and insulators without moments, the bulk modulus was typically 6% from the measured one (167 crystals), and the shear modulus 4%, mostly too high (57)."}, "notes": ["The constants are the independent ones, in Voigt's notation, with x along a and y in the plane of a and b.", "The first three moduli are a polycrystal's, as Hill's means of Reuss's and Voigt's bounds, and they give the sound speeds and the Debye temperature. The hydrostatic bulk modulus is a single crystal's, in the limit of zero pressure. The minimum conductivity is Cahill's estimate of what vibrations alone would carry in the same solid fully disordered, at high temperature, and isn't the crystal's.", "An elastically stable crystal can still have unstable vibrations.", "The values leave out spin–orbit coupling.", "The remaining notes are on the crystal's structure and ground state.", "In a wide-gap oxide of Ti, V, Nb, Ta, Mo or W, the gap in r²SCAN is typically 0 to 15% below the measured edge of absorption, by our tests."], "values": {"bulk_modulus_GPa": 186, "shear_modulus_GPa": 79.3, "young_modulus_GPa": 208, "poisson_ratio": 0.31, "elastically_stable": true, "elastic_constants_GPa": {"C11": 307, "C12": 156, "C13": 97.9, "C22": 286, "C23": 158, "C33": 269, "C44": 82.2, "C55": 68.6, "C66": 109}, "density_g_per_cm3": 6.89, "hydrostatic_bulk_modulus_GPa": 185, "bulk_modulus_bounds_GPa": [185, 187], "shear_modulus_bounds_GPa": [76.7, 81.9], "universal_anisotropy_index": 0.35, "bulk_over_shear_modulus": 2.34, "young_moduli_along_x_y_z_GPa": [220, 157, 181], "linear_compressibilities_along_x_y_z_per_TPa": [1.93, 1.16, 2.33], "longitudinal_sound_speed_km_per_s": 6.51, "transverse_sound_speed_km_per_s": 3.39, "mean_sound_speed_km_per_s": 3.8, "debye_temperature_K": 499, "minimum_lattice_thermal_conductivity_W_per_m_K": 1.4}, "structure": {"cell": {"a": 5.141, "b": 4.781, "c": 5.686}, "sites": [["Sc", "2a", 0, 0, 0], ["Ta", "2b", 0.5, 0, 0.354], ["O", "4c", 0.1862, 0.212, 0.2857], ["O", "4c", 0.342, 0.738, 0.5638]], "relaxed_in": "r²SCAN", "starting_structure": "a calculated one from the Alexandria database"}, "ground_state": {"method": "r²SCAN", "program": "dft", "energy_above_hull_meV_per_atom": 17, "magnetic_order": "none"}, "notes_on_the_results": {"notes": ["The remaining notes are on the crystal's structure and ground state.", "The crystal lies 17 meV per atom above another structure of this formula, one from the Materials Project in space group P2/c."]}, "run_times": {"this_property": ["r²SCAN relaxation in a fixed cell for the elastic constants, 6 runs (12 atoms, 128 k-points): from 13 s (5 steps) to 17 s (6 steps) on 16 vCPUs (AMD EPYC), summing to 90 s.", "r²SCAN relaxation in a fixed cell for the elastic constants (12 atoms, 128 k-points, 1 step): 18 s on 4 vCPUs (AMD EPYC).", "Together these used 25 vCPU-minutes."]}}